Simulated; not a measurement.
{"step": "NC(O)O* → CO2* + N*", "face": "Cu(111)", "about": "Part of a network of reactions for the thermal atomic layer deposition of Cu on itself. The slab was cut from the crystal at rev-vdW-DF2's lattice (a = 3.608 Å), and is 6.2 Å thick, with its lowest 50% of atoms held. In rev-vdW-DF2's tests of this slab with Cl, CO and an adatom, a finer k-mesh than the energies' moved an energy of adsorption by up to 0.02 eV (1.4%), a wider cell (where the site was the same) by 0.03 eV (2.2%), and more held layers by 0.04 eV (3.0%), where the percentages are of those energies' mean size.", "method": "Plane-wave PAW DFT in our DFT code. rev-vdW-DF2 made the structures and vibrations, from starts that learned potentials proposed, and r²SCAN+rVV10, optB88-vdW and RPBE are single points on those structures. optB88-vdW is close kin to rev-vdW-DF2, so their agreement shows little, and RPBE has no dispersion, so it binds large fragments too weakly. A star marks what is adsorbed. Each fragment is alone in its cell on a clean face, where a film that grows is crowded and rough. Energies are electronic, with no zero-point energy unless they say so. The slab is Cu64, with its lowest 32 atoms held, in a cell of 0.90 nm² by 22.5 Å, with a dipole correction. Its k-mesh is 2×2 shifted for structures and 4×4 shifted for energies, which are extrapolated from a Gaussian smearing of 0.2 eV. Each energy had a search for lower electronic states. rev-vdW-DF2's also tested for a magnet, and the other methods have spin only where it found one. Wavenumbers are with the slab held still, so by the reduced mass the stretch of a bond to one of its atoms is too low, by up to about half where that atom is much the lighter. Reactants and products are each at their lowest found, and apart, from runs that aren't among those timed here. Atoms count as bonded within 1.22 times the sum of their covalent radii plus 0.1 Å, and hollows of different stacking aren't told apart.", "search": "The learned potential PET-MAD began 18 scans and 40 guesses with the bonds half made, and refined the lowest, which it also tried at 24 other places. Another learned potential climbed from 32 copies of the lowest tops. DFT tried 2 of the lowest paths, and a lower one may exist. Moves between sites and conformers are taken to be faster than the step. One calculator jumped between all these structures, which is the likely cause of any warning on its trajectory's energy.", "known_errors": ["Against 15 barriers of small molecules on Ru, Rh, Ir and NiAl, derived from measurements (three are those of functionals that match molecular beams, one of them RPBE), the mean absolute error was 0.41 eV (46% of the mean size) in rev-vdW-DF2, 0.50 (55%) in r²SCAN+rVV10, 0.35 (39%) in optB88-vdW and 0.16 (18%) in RPBE. On average rev-vdW-DF2 put the 7 from the gas 0.56 eV (77%) too low, the 5 splittings on the surface 0.29 eV (31%) too low and the 3 recombinations 0.28 eV (22%) too high. In rev-vdW-DF2, 29 differences between them of over 0.2 eV (0.87 on average) were 58% off, and 86% had the right sign. So rev-vdW-DF2 missed our pass mark (0.2 eV and 25%, with differences under 50% off and 85% right in sign). RPBE met it. Trends between faces are barely tested. No measured case had a halogen, a precursor or a large ligand, or was on Mo or a silicide.", "A random 162 steps were searched again on PET-MAD alone, about three times as hard and from another seed. In rev-vdW-DF2 its top was over 0.1 eV lower (about 14% of a typical barrier) in 24, and that much higher in 11. Only 10 of the lower ones were converged saddles that lead to the products, and those were at most 0.5 eV lower.", "As a test of the program alone, VASP made r²SCAN+rVV10 single points on the same structures for 1099 steps of smaller fragments without spin. Its barriers differed from our DFT code's by a mean 0.004 eV (0.6% of their mean size), and by at most 0.03."], "outcome": "The top is a saddle that was converged on DFT's forces, with a negative curvature along its mode. DFT relaxations from its two sides gave the structures before and after it. Those could stop at 0.05 eV/Å, so either may be a shelf and no true minimum.", "top_above_the_reactants_eV": {"rev-vdW-DF2": 0.51, "r²SCAN+rVV10": 0.56, "optB88-vdW": 0.49, "RPBE": 0.43, "range": "0.13 eV, 26% of their mean size (0.07 eV without RPBE)"}, "reaction_energy_eV": {"rev-vdW-DF2": 0.26, "r²SCAN+rVV10": 0.36, "optB88-vdW": 0.24, "RPBE": -0.11, "range": "0.47 eV, 194% of their mean size (0.12 eV without RPBE)", "signs": "differ, but only by RPBE's"}, "rates": {"about": "By transition-state theory, at kT/h over the highest in free energy of the top and the two sides, with no tunnelling, diffusion or count of equivalent paths. Where two fragments meet, a constant is per site, and is to be multiplied by both coverages. The adsorbate's atoms vibrate harmonically on a rigid slab, with imaginary modes and those under 50 cm⁻¹ raised to that, which understates the entropy of what is loosely bound.", "°C": [200, 300, 400], "forward": {"rev-vdW-DF2_zero_point_change_to_the_top_eV": -0.03, "rev-vdW-DF2_prefactor_over_the_top_at_300_°C_per_s": "1.8e+13", "log10_rate_constant_per_s": {"rev-vdW-DF2": [8.1, 9.0, 9.7], "r²SCAN+rVV10": [7.6, 8.6, 9.4], "optB88-vdW": [8.3, 9.3, 9.9], "RPBE": [8.9, 9.7, 10.3], "range": [1.3, 1.1, 0.9], "range_without_RPBE": [0.7, 0.7, 0.5]}}, "backward": {"rev-vdW-DF2_zero_point_change_to_the_top_eV": -0.02, "rev-vdW-DF2_prefactor_over_the_top_at_300_°C_per_s": "1.6e+11", "log10_rate_constant_per_s": {"rev-vdW-DF2": [8.8, 9.2, 9.5], "r²SCAN+rVV10": [9.3, 9.7, 9.9], "optB88-vdW": [8.8, 9.2, 9.5], "RPBE": [5.6, 6.6, 7.3], "range": [3.7, 3.1, 2.6], "range_without_RPBE": [0.5, 0.5, 0.4]}}}, "in_rev-vdW-DF2": {"apart": {"NC(O)O*": "N to 3 Cu; O to 1 Cu", "N*": "N to 3 Cu", "CO2*": "no bond to the slab"}, "along_the_path": {"before": {"eV_against_the_top_on_the_structures_mesh": -0.51, "parting_N1–C2_Å": 1.44, "bonded": "N to 3 Cu; O to 1 Cu"}, "top": {"eV_against_the_top_on_the_structures_mesh": 0.0, "parting_N1–C2_Å": 2.03, "bonded": "N to 3 Cu; O to 1 Cu"}, "after": {"eV_against_the_top_on_the_structures_mesh": -0.31, "parting_N1–C2_Å": 3.08, "bonded": "N to 3 Cu"}}, "at_the_top": {"bonds_to_the_slab_Å": {"N1–Cu(s)": [1.85, 1.85, 1.88], "O4–Cu(s)": [2.17]}, "own_bonds_Å": {"C2–O3": 1.18, "C2–O4": 1.22}, "bader_charge_e": -1.12, "bader_charges_e": {"N1": -0.94, "C2": 2.05, "O3": -1.08, "O4": -1.16}, "work_function_eV": {"clean": 5.02, "with_it": 5.69}, "d_band_centre_of_the_bonded_atoms_when_clean_eV": -2.44, "largest_move_of_a_slab_atom_Å": 0.16, "wavenumbers_cm-1": "280i 32 84 96 246 307 460 478 610 624 1204 2054", "structure_Å": "N1 0.00 0.00 1.06; C2 -1.05 -0.59 2.70; O3 -0.40 -0.22 3.62; O4 -2.02 -1.15 2.25; Cu(s) -1.22 0.92 0.01; Cu(s) 0.16 -1.50 -0.01; Cu(s) 1.42 0.84 0.16; Cu(s) -2.43 -1.40 0.14"}}, "run_times": ["a search for a fragment's poses with the learned potential PET-MAD (68 atoms): 411 s on 16 vCPUs (AMD EPYC).", "a search for a step's saddles with the learned potential PET-MAD (68 atoms): 1,391 s on 16 vCPUs (Intel Xeon).", "rev-vdW-DF2 search for a saddle and its ends in our DFT code, with the learned potential PET-MAD choosing the steps (68 atoms): 1,138 s on 16 vCPUs (Intel Xeon).", "rev-vdW-DF2 relaxation of a slab in our DFT code (64 atoms): 33 s on 16 vCPUs (AMD EPYC).", "rev-vdW-DF2 single point on a slab in our DFT code, with a search for lower electronic states, 3 runs (64 to 68 atoms): 61 to 634 s each on 16 vCPUs (AMD EPYC, Intel Xeon).", "r²SCAN+rVV10 single point on a slab in our DFT code, with a search for lower electronic states, 2 runs (64 to 68 atoms): 156 to 292 s each on 16 vCPUs (AMD EPYC).", "optB88-vdW single point on a slab in our DFT code, with a search for lower electronic states, 2 runs (64 to 68 atoms): 51 to 59 s each on 16 vCPUs (AMD EPYC).", "RPBE single point on a slab in our DFT code, with a search for lower electronic states, 2 runs (64 to 68 atoms): 42 to 48 s each on 16 vCPUs (AMD EPYC).", "searches for saddles and their ends with a learned potential, and not DFT (68 atoms): 21 s on one shared H100.", "rev-vdW-DF2 force constants of an adsorbate by finite differences in our DFT code (68 atoms): 386 s on 16 vCPUs (Intel Xeon)."]}